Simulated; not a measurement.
{"formula": "Sr2InTaO6", "space_group": "P2_1/c", "property": "point defect", "of": {"defect": "Ni on Ta's site"}, "method": {"name": "HSE06 supercell at one k-point, with the atoms held where r²SCAN left them after a search in PBEsol, and corrected for its size", "program": "VASP 6.6.1, with our DFT code for the band gap and the permittivities, and pydefect 0.10.1 for the correction", "known_error": "Twelve levels of V to Ni in five semiconductors, none an oxide or halide, lay 0.2 eV too near the valence band on average and up to 0.75; it binds localised holes less deeply than our study in r²SCAN, by up to 2 eV in the widest gaps."}, "notes": ["Charges from +3 to −4 were calculated, in a supercell of 80 atoms whose images lie 11.5 Å apart. There, at one mean-value k-point, away from Γ, VASP relaxed 37 defect structures with PBEsol, and then, with r²SCAN, the best at each charge that the defect held. A relaxation stops, often at its first step in the second functional, once it is predicted to gain under 4 meV more in the first or 8 meV in the second, and that gain is counted. One that runs out of steps may have up to 50 meV left. The size correction (after Kumagai and Oba) uses a static permittivity of 20 to 23 by axis.", "Only the nearest neighbours are listed, so longer bonds may be left out.", "In such a compound of Ta, HSE06's gap may be too wide as well as too narrow, and the levels' depths err with it.", "The remaining notes are on the crystal's structure and ground state.", "In a wide-gap oxide of Ti, V, Nb, Ta, Mo or W, the gap in r²SCAN is typically 0 to 15% below the measured edge of absorption, by our tests."], "caution": "Some of these results are doubtful; see the notes after them.", "structure": {"cell": {"a": 5.735, "b": 5.766, "c": 9.933, "beta": 125.19}, "sites": [["Sr", "4e", 0.2555, 0.0292, 0.7496], ["In", "2a", 0, 0, 0], ["Ta", "2d", 0.5, 0, 0.5], ["O", "4e", 0.1913, 0.0158, 0.2606], ["O", "4e", 0.2623, 0.7064, 0.0352], ["O", "4e", 0.3327, 0.2264, 0.0375]], "relaxed_in": "r²SCAN", "starting_structure": "a measured one from the Crystallography Open Database"}, "values": {"host_band_gap_eV": 5.84, "stable_charges": null, "transition_levels": [{"charges": "+2/-1", "above_valence_band_eV": 0.93, "below_conduction_band_eV": 4.92}, {"charges": "-1/-2", "above_valence_band_eV": 2.18, "below_conduction_band_eV": 3.67}, {"charges": "-2/-3", "above_valence_band_eV": 2.48, "below_conduction_band_eV": 3.36}, {"charges": "-3/-4", "above_valence_band_eV": null, "below_conduction_band_eV": null}]}, "ground_state": {"method": "r²SCAN", "program": "our DFT code", "energy_above_hull_meV_per_atom": 0, "magnetic_order": "none"}, "notes_on_the_results": {"notes": ["VASP then ran HSE06 on eight of the defect's structures and on the perfect cell, with the atoms held. Those are the states that were stable in r²SCAN or might become so, with any other spin that lay lowest in PBEsol but that neither of the two could hold, and the hybrid hasn't tested any other charge. The valence-band top is the perfect cell's highest level, moved by r²SCAN's step from its k-point to the true top, and the gap of 5.8 eV is HSE06's by our DFT code. These values leave out spin–orbit coupling, which narrows the ground state's gap by 0.03 eV.", "A carrier is widely spread in the hybrid. In so small a cell its exchange with itself and the size correction then make its level too deep, so that isn't settled.", "As the Fermi level rises through the gap, the defect's charge seems to go from +2 to −1, then −2, then −3, then −4. (+2/−1) lies 0.93 eV above the valence-band top and 4.92 eV below the conduction-band bottom. It takes more than one electron at once (negative U), and there the charge +1 lies 0.58 eV higher and 0 lies 0.08 eV higher. (−1/−2) lies 2.18 eV above the valence-band top and 3.67 eV below the conduction-band bottom. (−2/−3) lies 2.48 eV above the valence-band top and 3.36 eV below the conduction-band bottom. (−3/−4) isn't settled, and came out 5.80 eV above the valence-band top and 0.04 eV below the conduction-band bottom.", "Counting from the valence-band top, the study from r²SCAN's energies, in the same gap, has (+2/+1) at 0.81 eV; (+1/0) unsettled at 0.83 eV; (0/−1) at 1.24 eV; (−1/−2) at 2.79 eV; (−2/−3) at 3.04 eV. That study's energy at a charge of 0 isn't plain r²SCAN's, whose self-interaction tends to spread a carrier. The trapped hole's energy is taken from its orbital, as calculated in the same structure without that carrier.", "At a charge of −3, with two unpaired electrons and 85% of the atoms' spin on one Ni, it has 6 O at 2.07 Å, where Ta had 6 O at 1.99 Å. At a charge of −4, with one unpaired electron and 64% of the atoms' spin on one Ni, it has 6 O at 2.09 Å, where Ta had 6 O at 1.99 Å. At a charge of −2, with one unpaired electron and 77% of the atoms' spin on one Ni, it has 6 O at 1.92 to 2.07 Å, where Ta had 6 O at 1.99 Å. At a charge of −1, it has 6 O at 1.93 Å, where Ta had 6 O at 1.99 Å. At a charge of +2, with one unpaired electron and 61% of the atoms' spin on one O, it has 6 O at 1.82 to 1.91 Å, where Ta had 6 O at 1.99 Å, and 2 O atoms have moved 0.6 to 0.8 Å off their sites, and two O have formed a bond of 1.47 Å.", "At a charge of +2, HSE06 leaves a force of 1.6 eV/Å, net of any in the perfect cell, on an atom, so that state might gain up to some tenths of an eV by relaxing. At a charge of −4 a carrier has a wide orbital, which in so small a cell gains up to 0.12 eV too much by exchange with itself, so it may be bound that much less. With self-interaction taken out, the study in r²SCAN traps a hole 1.24 eV from the valence-band top, at a charge of 0. Methods can differ by half an eV or more on such a carrier, even on one structure.", "Where Ni has a partly filled d or f shell, its levels are less sure, since its structures and spins come from semilocal functionals, and a hybrid too can misplace such a shell. That near the conduction-band bottom, and at so high a charge, (−3/−4) may not lie in the gap at all, given the error of the correction for the cell's size."]}, "run_times": {"this_property": ["Our DFT code, r²SCAN single point (20 atoms, 36 k-points): 16 s on 4 vCPUs (Intel Xeon).", "Our DFT code, HSE06 single point with band energies (20 atoms, 24 k-points, bands at 6 k-points): 62 s on 16 vCPUs (AMD EPYC).", "Our DFT code, r²SCAN single point with band energies (20 atoms, 64 k-points, bands at 4 k-points): 21 s on 4 vCPUs (Intel Xeon).", "Our DFT code, r²SCAN DFPT Γ-point phonons, permittivity and Born charges with their ground state (20 atoms, 36 k-points, further k-points of its own for the field's response): 56 s on 16 vCPUs (AMD EPYC).", "pydefect, finite-size charge corrections, 59 runs: 1 to 3 s each on 4 vCPUs, summing to 97 s.", "Its runs, timed or not, include those on the perfect crystal, and the semilocal search for the defect's structures."]}}